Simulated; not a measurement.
{"formula": "CuMg2InSe4", "space_group": "Cm", "property": "relaxed structure and formation energy", "method": {"name": "r²SCAN+rVV10", "program": "dft", "known_error": "On compounds with a large volume per atom in our tests, it missed measured formation enthalpies by 0.06 eV per atom and volumes by 1.7% on average. Its competing phases and elements may have used one too. Put on one zero, their energies agreed within 0.13 meV per atom in nine of ten, but about one magnetic run in fifty ended in another state."}, "notes": ["A learned potential took the relaxation's first steps, and DFT finished it. No distortion of lower symmetry was looked for, except any that an order of spins or orbitals brings, so the crystal may be unstable against one.", "The hull is built from a list of measured and predicted phases of these elements, in the same method. Most of those were relaxed by a learned potential and then loosely by DFT, which in a few left the potential's cell as it was.", "In our tests the cohesive energies of 22 transition metals missed by 0.4 eV per atom on average, and a compound carries its elements' errors in proportion.", "A label such as Mg1 counts that element's sites, in the structure's order.", "The formation energy is relative to fcc Cu, hcp Mg, fcc In and trigonal Se.", "Our list of phases has no other structure of this formula, so none was compared.", "r²SCAN+rVV10 puts Cu's and Ag's filled d levels too high, so such a compound's gap is typically 0.6 to 1.1 eV too narrow, and can close."], "caution": "Some of these results are doubtful; see the notes after them.", "values": {"formation_energy_eV_per_atom": -0.96, "energy_above_hull_meV_per_atom": 45, "cohesive_energy_eV_per_atom": 3.61, "band_gap_eV": 0.25, "gap_is_direct": true, "least_direct_gap_eV": 0.25, "density_g_per_cm3": 4.48, "volume_Å3_per_atom": 25.13, "magnetic_order": "none", "dimensions_of_bonding": 3, "is_polar": true, "nearest_neighbours_Å": {"Cu–Se": 2.43, "Mg–Se": 2.51, "In–Se": 2.57}, "neighbours": {"Cu": "4 Se (2 at 2.43, 1 at 2.44 and 1 at 2.48 Å) [CuSe₄ tetrahedron, angles 104 to 118°]", "Mg1 and Mg2": "4 Se at 2.51 to 2.62 Å [MgSe₄ tetrahedron, angles 103 to 116°]", "In": "4 Se (1 at 2.57, 1 at 2.62 and 2 at 2.64 Å) [InSe₄ tetrahedron, angles 104 to 117°]", "Se1": "1 Cu at 2.44 Å and 3 Mg at 2.51 Å", "Se2": "2 Cu at 2.43 Å, 1 In at 2.57 Å and 1 Mg at 2.57 Å", "Se3": "3 Mg at 2.57 Å and 1 In at 2.62 Å", "Se4": "1 Cu at 2.48 Å, 1 Mg at 2.62 Å and 2 In at 2.64 Å"}, "shortest_distances_of_other_pairs_Å": {"Mg–In": 3.96, "Cu–In": 3.98}, "lowest_mixture_of_other_formulas": [{"formula": "MgSe", "space_group": "Fm-3m", "share_of_atoms": 0.5, "formation_energy_eV_per_atom": -1.473, "structure_is_from": "the Materials Project"}, {"formula": "CuInSe2", "space_group": "I-42d", "share_of_atoms": 0.5, "formation_energy_eV_per_atom": -0.537, "structure_is_from": "the Materials Project"}], "energy_above_that_mixture_meV_per_atom": 45}, "structure": {"cell": {"a": 15.263, "b": 4.158, "c": 7.186, "beta": 118.16}, "sites": [["Cu", "2a", 0, 0, 0], ["Mg", "2a", 0.247, 0, 0.587], ["Mg", "2a", 0.743, 0, 0.0988], ["In", "2a", 0.4896, 0, 0.5177], ["Se", "2a", 0.1809, 0, 0.194], ["Se", "2a", 0.4372, 0, 0.809], ["Se", "2a", 0.6842, 0, 0.6994], ["Se", "2a", 0.9367, 0, 0.2609]], "relaxed_in": "r²SCAN+rVV10", "before_relaxation": {"source": "a calculated one, made by putting other elements into a structure from the Materials Project or the Crystallography Open Database and relaxing it with the learned potential PET-OMat", "space_group": "Cm", "cell": {"a": 15.485, "b": 4.203, "c": 7.28, "beta": 117.98}, "sites": [["Cu", "2a", 0, 0, 0], ["Mg", "2a", 0.2464, 0, 0.5883], ["Mg", "2a", 0.7416, 0, 0.0989], ["In", "2a", 0.4887, 0, 0.5166], ["Se", "2a", 0.1798, 0, 0.1957], ["Se", "2a", 0.4363, 0, 0.8088], ["Se", "2a", 0.6831, 0, 0.6999], ["Se", "2a", 0.9346, 0, 0.2586]]}}, "notes_on_the_results": {"notes": ["With a gap as narrow as this crystal's, r²SCAN+rVV10 can put the wrong valley lowest, as it does in Ge.", "Through its 4 Se, Cu shares corners with 2 Cu (Cu–Se–Cu 118°), 6 Mg and 4 In. Through its 4 Se, each Mg shares corners with 3 Cu, 6 Mg (Mg–Se–Mg 108 to 112°) and 3 In. Through its 4 Se, In shares corners with 4 Cu, 6 Mg and 2 In (In–Se–In 104°).", "No moments survive from a start with parallel spins.", "The band gap is direct, at Γ."]}, "run_times": {"relaxation_and_ground_state": ["The learned potential PET-MAD, first guess at the structure, which DFT may not use (8 atoms): 16 s on 4 vCPUs (AMD EPYC).", "r²SCAN+rVV10 single point, 4 runs (8 atoms): from 6 s (60 k-points, light settings) to 28 s (48 k-points, spin-polarised) on 4 vCPUs, summing to 62 s.", "r²SCAN+rVV10 relaxation (8 atoms, 96 k-points, 6 steps): 22 s on 4 vCPUs (AMD EPYC 9R45).", "r²SCAN+rVV10 single point with band energies, 2 runs (8 atoms, 135 k-points): 31 s (bands at 5 k-points) and 49 s (bands at 204 k-points) on 4 vCPUs (Intel Xeon).", "Together these used 12 vCPU-minutes."]}}